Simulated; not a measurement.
{"formula": "BaN", "space_group": "P-1", "property": "relaxed structure and formation energy", "method": {"name": "r²SCAN+rVV10", "program": "dft", "known_error": "On layered crystals in our tests, it missed measured formation enthalpies by 0.08 eV per atom and volumes by 1.9% on average. Its competing phases and elements may have used any of our builds. Put on one zero, their energies agreed within 0.13 meV per atom in nine of ten, but about one magnetic run in fifty ended in another state."}, "notes": ["A learned potential took the relaxation's first steps, and DFT finished it. No distortion of lower symmetry was looked for, except any that an order of spins or orbitals brings, so the crystal may be unstable against one.", "The states at the Fermi level are averaged over about 0.1 eV.", "The formation energy is relative to bcc Ba and N₂ molecules."], "values": {"formation_energy_eV_per_atom": -0.661, "energy_above_hull_meV_per_atom": 49, "cohesive_energy_eV_per_atom": 4.17, "band_gap_eV": 0.0, "states_at_fermi_level_per_eV_per_atom": 0.52, "unenhanced_sommerfeld_coefficient_mJ_per_K2_per_mol_of_atoms": 1.23, "density_g_per_cm3": 4.29, "volume_Å3_per_atom": 29.26, "magnetic_order": "antiferromagnetic", "kind_of_order_is_decided_in_this_method": true, "net_moment_μB_per_formula_unit": 0.0, "dimensions_of_bonding": 2, "is_polar": false, "nearest_neighbours_Å": {"N–N": 1.3, "Ba–N": 2.57}, "neighbours": {"Ba": "5 N at 2.57 to 2.89 Å", "N": "1 N at 1.30 Å and 5 Ba at 2.57 to 2.89 Å"}, "shortest_distances_of_other_pairs_Å": {"Ba–Ba": 3.75}, "lowest_mixture_of_other_formulas": [{"formula": "Ba12N7", "space_group": "P2/m", "share_of_atoms": 0.559, "formation_energy_eV_per_atom": -0.672, "structure_is_from": "our own calculations"}, {"formula": "BaN2", "space_group": "C2/c", "share_of_atoms": 0.441, "formation_energy_eV_per_atom": -0.758, "structure_is_from": "the Materials Project"}], "energy_above_that_mixture_meV_per_atom": 49}, "structure": {"cell": {"a": 4.021, "b": 4.387, "c": 7.609, "alpha": 79.62, "beta": 75.57, "gamma": 64.65}, "sites": [["Ba", "2i", 0.2146, 0.2503, 0.2951], ["N", "2i", 0.4473, 0.6484, 0.4548]], "relaxed_in": "r²SCAN+rVV10", "before_relaxation": {"source": "a calculated one from the Alexandria database", "space_group": "C2/m", "cell": {"a": 8.158, "b": 4.11, "c": 7.44, "beta": 92.53}, "sites": [["Ba", "4i", 0.1381, 0, 0.2961], ["N", "4i", 0.4278, 0, 0.4595]]}}, "notes_on_the_results": {"notes": ["The hull is built from a list of measured and predicted phases of these elements, in the same method. Most of those were relaxed by a learned potential and then loosely by DFT, which in a few left the potential's cell as it was. Unlike the crystal, the competing phases and elements weren't searched for opposed orders of spins that no one atom holds, which could lower some of them.", "The crystal's relaxation began in space group C2/m with 4 atoms in the primitive cell, and didn't keep that symmetry.", "Through its 5 N, Ba shares a face with 1 Ba, edges with 6 Ba, and corners with 4 Ba (Ba–N–Ba 108 to 111°).", "The strongest bonds, judged by their lengths, form layers, and the shortest contact between those is Ba–Ba at 4.94 Å.", "Another structure of this formula, one built by analogy with a form of SrN, in space group C2/m, lies 26 meV per atom below the crystal. That structure has a formation energy of −0.688 eV per atom and 24.0 Å³ per atom, and is listed with 8 atoms in its primitive cell. On its own mesh of k-points, that structure's gap is 0.7 eV in r²SCAN+rVV10 (a full calculation may find another magnetic order, and a gap that differs by about 1 eV).", "The relaxed crystal is itself among the listed phases, one from Alexandria.", "Each spin is spread over several atoms or lies between them. The spin density's absolute value adds up to 0.32 μB per formula unit, and the moments within atomic spheres, without their signs, to 0.01. The state that counts as parallel spins has a net moment of 0.19 μB per formula unit, though part of that state's own spin density is opposed, so that its absolute value adds up to 0.42. DFT often gives a metal weak moments that the real one lacks, so this one's may not be real."]}, "run_times": {"relaxation_and_ground_state": ["The learned potential PET-MAD, first guess at the structure, which DFT may not use (4 atoms): 9 s on 4 vCPUs (AMD EPYC).", "r²SCAN+rVV10 single point, 7 runs (4 atoms): from 8 s (300 k-points, light settings) to 27 s (384 k-points, spin-polarised, light settings) on 4 vCPUs (AMD EPYC), summing to 2.0 min.", "r²SCAN+rVV10 single point, 4 runs (8 atoms, spin-polarised, light settings): from 9 s (162 k-points) to 13 s (192 k-points) on 16 vCPUs (AMD EPYC), summing to 44 s.", "r²SCAN+rVV10 relaxation, 7 runs (4 atoms): from 10 s (375 k-points, 6 steps) to 70 s (1,944 k-points, spin-polarised, 6 steps) on 16 vCPUs (AMD EPYC), summing to 2.9 min.", "r²SCAN+rVV10 single point, 12 runs (spin-polarised, light settings): from 9 s to 33 s (both of those: 8 atoms, 64 k-points) on 4 vCPUs (Intel Xeon), summing to 3.5 min.", "r²SCAN+rVV10 single point, 5 runs (8 atoms, spin-polarised): from 12 s (45 k-points) to 9.3 min (1,000 k-points) on 16 vCPUs (Intel Xeon), summing to 15 min.", "r²SCAN+rVV10 relaxation, 5 runs (8 atoms, spin-polarised): from 59 s (168 k-points, 8 steps) to 1.9 min (1,000 k-points, 6 steps) on 16 vCPUs (Intel Xeon), summing to 7.5 min.", "r²SCAN+rVV10 single point with band energies (8 atoms, 1,000 k-points, bands at 482 k-points, spin-polarised): 1.8 min on 16 vCPUs (Intel Xeon).", "Together these used 7.9 vCPU-hours."]}}